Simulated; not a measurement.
{"formula": "CaIn2P2", "space_group": "R-3m", "property": "Seebeck coefficient against doping and temperature", "of": {"carriers": "holes"}, "method": {"name": "Boltzmann equation at a constant relaxation time, on r²SCAN's bands with spin–orbit coupling and without rVV10", "program": "The DFT code and BoltzTraP2 26.3.1", "known_error": "In our tests on 18 doped crystals with gaps under 1 eV in r²SCAN, it missed 76 measured coefficients by 24 μV/K in the median, and nine in ten by under 100. Our checks add no k-points between the lines that a note describes, so a value can occasionally be off by several times what they show, above all where many bands cross near an edge, as in a supercell."}, "notes": ["Each mass is that of one parabolic band with as many holes and the same conductivity or Seebeck coefficient. Those are of the holes alone, and count the undoped crystal's own among them.", "The values without an axis are for grains of all orientations side by side.", "While one sign of carrier conducts, the coefficient depends on how the relaxation time changes with energy, and not on its length. The second set of values has scattering in proportion to the density of states, which in doped crystals missed measurements by more, nearly always falling short, and sometimes had the wrong sign.", "The highest power factor is sought among the dopings of 10¹⁷ to 10²¹ per cm³ that give the coefficient the carriers' own sign, and leave the Fermi level within 0.5 eV of the gap.", "Doping only moves the Fermi level in the static crystal's bands, which is crude at 10²¹ per cm³. Phonon drag and polarons are left out, and whether the crystal can be so doped or so heated isn't calculated."], "caution": "Some of these results are doubtful; see the notes after them.", "structure": {"cell": {"a": 4.037, "c": 26.088}, "sites": [["Ca", "3a", 0, 0, 0], ["In", "6c", 0, 0, 0.4468], ["P", "6c", 0, 0, 0.265]], "relaxed_in": "r²SCAN+rVV10", "starting_structure": "a calculated one from the Alexandria database"}, "values": {"net_doping_per_cm3": [1e+18, 1e+19, 1e+20, 1e+21], "seebeck_coefficient_microvolt_per_K": {"300 K": [366, 178, 51, null], "600 K": [454, 260, 98, null], "900 K": [447, 312, 137, null]}, "seebeck_coefficient_with_scattering_by_density_of_states_microvolt_per_K": {"300 K": [321, 138, 26, null], "600 K": [405, 212, 57, null], "900 K": [431, 260, 87, null]}, "seebeck_coefficient_by_axis_microvolt_per_K": {"a": {"300 K": [382, 194, 61, null], "600 K": [476, 281, 114, null], "900 K": [391, 335, 157, null]}, "c": {"300 K": [362, 174, 48, null], "600 K": [448, 254, 92, null], "900 K": [466, 305, 130, null]}}, "conductivity_over_relaxation_time_1e18_per_ohm_m_s": {"300 K": [0.13, 1.2, 9.8, null], "600 K": [0.11, 1.1, 9.4, null], "900 K": [0.11, 1.0, 8.8, null]}, "conductivity_over_relaxation_time_by_axis_1e18_per_ohm_m_s": {"a": {"300 K": [0.034, 0.35, 3.6, null], "600 K": [0.035, 0.36, 3.6, null], "900 K": [0.042, 0.36, 3.6, null]}, "c": {"300 K": [0.31, 2.9, 22, null], "600 K": [0.26, 2.6, 21, null], "900 K": [0.25, 2.3, 19, null]}}, "undoped_seebeck_coefficient_microvolt_per_K": {"600 K": 78, "900 K": 57}, "undoped_seebeck_coefficient_with_scattering_by_density_of_states_microvolt_per_K": {"600 K": 377, "900 K": 322}, "undoped_seebeck_coefficient_by_axis_microvolt_per_K": {"a": {"600 K": -337, "900 K": -258}, "c": {"600 K": 305, "900 K": 250}}, "undoped_conductivity_over_relaxation_time_1e18_per_ohm_m_s": {"600 K": 0.0016, "900 K": 0.045}, "undoped_conductivity_over_relaxation_time_by_axis_1e18_per_ohm_m_s": {"a": {"600 K": 0.00086, "900 K": 0.026}, "c": {"600 K": 0.0032, "900 K": 0.084}}, "undoped_carriers_of_each_sign_per_cm3": {"600 K": 8200000000000000.0, "900 K": 2.6e+17}, "fermi_level_below_the_valence_band_top_eV": {"300 K": [-0.05, 0.03, 0.19, null], "600 K": [-0.15, -0.02, 0.17, null], "900 K": [-0.27, -0.09, 0.15, null]}, "conductivity_mass_in_electron_masses": {"300 K": [0.22, 0.23, 0.29, null], "600 K": [0.25, 0.26, 0.3, null], "900 K": [0.28, 0.28, 0.32, null]}, "seebeck_mass_in_electron_masses": {"300 K": [0.37, 0.37, 0.37, null], "600 K": [0.37, 0.37, 0.38, null], "900 K": [0.38, 0.38, 0.39, null]}, "highest_power_factor_over_relaxation_time_1e10_W_per_m_K2_s": {"300 K": 4.0, "600 K": 9.8, "900 K": 17}, "doping_at_that_power_factor_per_cm3": {"300 K": 2e+19, "600 K": 4e+19, "900 K": 9e+19}, "seebeck_coefficient_at_that_power_factor_microvolt_per_K": {"300 K": 145, "600 K": 147, "900 K": 147}, "gap_of_these_bands_eV": 0.84}, "ground_state": {"method": "r²SCAN+rVV10", "program": "dft", "energy_above_hull_meV_per_atom": 0, "magnetic_order": "none"}, "notes_on_the_results": {"notes": ["The undoped crystal's own electrons and holes change the coefficient by 10 μV/K or more up to 10¹⁸ per cm³ at 900 K, and the second set's often at heavier doping and lower temperature too. Those values hang on the gap, and on giving electrons and holes the same relaxation time. r²SCAN usually makes a gap too narrow. HSE06 gives these bands a gap of 1.12 eV.", "The bands have a gap of 0.84 eV, against a gap of 0.83 eV without spin–orbit coupling.", "Within 0.3 eV of their top, the valence bands have maxima at the zone-boundary point k = (0, 0, 1.5) (one valley). Here k is in the reciprocal axes of the conventional cell. Valleys with a barrier of under 15 meV between them count as one. Where two bands cross, the interpolation can make the crossing look like a valley.", "The sums count the calculated bands' states within 1.2 eV of the band edges, with BoltzTraP2's limit on the Fermi function's argument (fd._FD_XMAX) set to 60. For the second set, our script finds the mean squared velocity at each energy in bins of 0.005 meV, on up to eight randomly shifted k-meshes.", "BoltzTraP2 interpolated the bands from 1,382 k-points that symmetry leaves distinct, and misses further points near the edges by about 1 meV. The crystal's lattice planes lie up to 8.7 Å apart, so each k-point near a band edge was put on a line of 16 across the zone, at right angles to those planes. As a check, the sums were repeated with lines of half as many, and with a Fourier series that is smoother from one line to the next, each time with other random shifts. That changes the given tables of Seebeck coefficients and conductivities by 2% or less, with a coefficient's size taken as at least 86 μV/K and at most 500.", "The undoped values hang on the gap, and the coefficient above all on the assumption that electrons and holes have the same relaxation time. At 600 K they hold only for a perfect crystal, since a real one's defects can outnumber so few carriers. At 300 K so few carriers cross the gap that they aren't given.", "A null Seebeck coefficient at one doping is where the Fermi level would lie over 0.5 eV beyond the gap, which wasn't calculated.", "The remaining notes are on the crystal's structure and ground state.", "At its size, the gap in r²SCAN+rVV10 is typically 20 to 40% too narrow, by our tests, and can be under half the real one."]}, "run_times": {"this_property": ["r²SCAN single point, 2 runs (5 atoms): 5 s (392 k-points) and 7 s (100 k-points) on 4 vCPUs (AMD EPYC).", "r²SCAN single point with band energies, 2 runs (5 atoms, 242 k-points): 5 s (bands at 9 k-points) and 11 s (bands at 104 k-points) on 4 vCPUs (AMD EPYC).", "r²SCAN+SOC single point with band energies, 3 runs (5 atoms, 196 k-points): from 9 s to 11 s (both of those: bands at 92 k-points) on 16 vCPUs (Intel Xeon), summing to 31 s.", "r²SCAN+SOC single point with band energies, 5 runs (5 atoms, 196 k-points): from 41 s (bands at 238 k-points) to 2.7 min (bands at 239 k-points) on 4 vCPUs (Intel Xeon), summing to 7.3 min.", "BoltzTraP2, band interpolation and Boltzmann transport, 3 runs (5 atoms, 6 bands): from 18 s (702 irreducible k-points) to 22 s (1,382 irreducible k-points) on 4 vCPUs (AMD EPYC), summing to 60 s.", "BoltzTraP2, band interpolation and search for valleys (5 atoms, 6 bands, 196 irreducible k-points): 4 s on 4 vCPUs (AMD EPYC).", "Together these used 43 vCPU-minutes."]}}